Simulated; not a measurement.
{"material": "amorphous Zr₈₂La₁₈ oxynitride with 42% N", "nominal_atomic_percent": {"La": 6.98, "N": 25.71, "O": 35.51, "Zr": 31.8}, "how_its_cells_were_made": "The learned potential PET-MAD-S 1.6 cooled 6 melts of about 100 atoms (starting temperature 3800 to 4200 K) at 83 to 270 K/ps, with its pressure corrected to DFT's, to 45% of their starting temperature, and then to 300 K in a few ps. VASP, in r²SCAN+rVV10 without spin, then relaxed each glass's atoms and volume at 0 K. Springs kept the hot anions from pairing. So fast a quench leaves more disorder than a real glass has, and the composition may really crystallise or unmix.", "cell": "Number 1 of 6. One cell's values scatter about the glass's.", "atoms_in_the_cell": {"La": 7, "N": 25, "O": 35, "Zr": 31}, "structure": {"method": "A learned potential's quench, last relaxed in r²SCAN+rVV10 by our DFT code.", "cubic_cell_side_angstrom": 11.137, "positions_angstrom": {"La": [[8.85, 1.59, 1.39], [0.19, 7.33, 0.02], [3.6, 8.47, 0.7], [3.6, 5.08, 9.75], [2.3, 2.38, 7.11], [2.33, 8.58, 8.02], [9.63, 2.35, 8.3]], "N": [[10.2, 9.34, 10.64], [8.74, 8.04, 7.52], [6.2, 7.08, 7.39], [0.17, 2.0, 6.36], [4.56, 10.87, 0.45], [6.63, 10.32, 6.81], [1.54, 8.96, 2.19], [4.4, 0.41, 3.32], [9.8, 0.25, 4.75], [0.51, 3.43, 9.26], [5.68, 4.13, 10.98], [1.97, 9.73, 10.53], [9.93, 5.98, 9.86], [7.63, 1.72, 10.42], [7.36, 10.06, 4.2], [9.63, 7.8, 2.18], [4.13, 3.17, 2.46], [7.47, 9.51, 9.98], [5.88, 4.21, 4.53], [1.72, 0.64, 2.32], [8.81, 7.89, 4.84], [5.15, 1.17, 9.03], [2.04, 3.59, 4.66], [7.68, 5.21, 1.78], [9.37, 0.14, 7.54]], "O": [[4.29, 6.08, 2.12], [7.99, 4.11, 9.05], [6.12, 7.22, 4.52], [0.72, 3.32, 2.35], [3.21, 8.88, 5.23], [3.8, 6.2, 5.86], [7.33, 6.63, 9.96], [7.0, 1.79, 4.14], [0.1, 8.98, 4.77], [1.13, 6.9, 6.99], [4.32, 8.96, 2.87], [4.46, 1.61, 6.1], [8.82, 5.31, 4.03], [1.72, 6.65, 9.56], [2.49, 1.69, 10.86], [9.84, 3.8, 0.67], [5.09, 4.16, 7.99], [10.06, 5.57, 7.14], [2.31, 4.39, 0.49], [2.2, 4.64, 7.52], [6.85, 8.34, 1.83], [2.7, 11.13, 7.85], [4.56, 9.58, 8.83], [0.08, 9.25, 7.52], [1.67, 0.38, 5.03], [2.36, 6.36, 3.71], [4.49, 7.17, 10.08], [0.5, 5.85, 1.99], [9.67, 2.89, 3.6], [8.05, 2.41, 6.5], [7.28, 10.93, 1.27], [7.58, 5.0, 6.46], [0.09, 6.17, 4.77], [10.86, 1.22, 0.18], [9.78, 10.54, 1.89]], "Zr": [[6.05, 8.06, 9.16], [10.06, 4.62, 2.57], [6.39, 0.08, 10.46], [2.41, 4.55, 2.56], [2.62, 10.31, 3.68], [5.61, 4.62, 1.83], [7.17, 8.45, 5.98], [6.0, 10.21, 2.72], [8.54, 9.2, 0.73], [8.28, 6.06, 8.09], [7.88, 3.69, 4.88], [7.95, 0.51, 5.76], [5.02, 2.29, 4.29], [4.88, 0.03, 7.36], [3.23, 0.09, 9.91], [0.38, 5.38, 8.54], [0.78, 2.98, 0.05], [4.11, 7.39, 4.17], [7.86, 6.97, 3.11], [9.31, 9.61, 8.74], [9.39, 9.67, 3.76], [6.27, 3.0, 9.41], [3.53, 1.32, 1.63], [10.4, 7.57, 6.23], [0.61, 2.08, 4.2], [0.62, 10.56, 0.85], [8.28, 5.06, 10.91], [0.47, 7.52, 3.25], [11.07, 11.02, 6.28], [1.87, 5.47, 5.63], [5.57, 5.3, 6.39]]}}, "density": {"method": "The volume that VASP's r²SCAN+rVV10 gave after the learned potential's quench.", "known_error": "It was 4% from the measured density (root mean square) in 45 oxide glasses and dense films.", "g_per_cm3": 5.66}, "thermal_conductivity": {"method": "Calculated by the harmonic theory of Allen and Feldman, in r²SCAN+rVV10 without spin, by our plane-wave PAW DFT code. That relaxed the cell's atoms again at its volume, to 0.003 eV/Å, and found its force constants by perturbation theory, at 500 eV and Γ. They were interpolated to 4×4×4 wavevectors, with the long-ranged forces of the Born charges. A mode's diffusivity sums its couplings to the others by the heat flux, and we gave that sum's delta function a Gaussian's standard deviation of 1.1 meV, which is four spacings of the lower half of the modes. The modes have Bose–Einstein statistics, and the structure is frozen at every temperature. Anharmonicity, the long free paths of sound waves, any electrons' heat and a film's interfaces are left out.", "known_error": "It usually reads low, and it failed its check on films. For about 55 bulk oxide glasses at room temperature, it gave a median 0.8 of the measured value, and 0.65 to 1.1 for eight in ten. About a quarter of those were measured as diffusivities, which we multiplied by our own heat capacities. For 19 oxide and nitride films the median was 0.8 too, but that range was 0.5 to 1.6, and it predicted the changes between one laboratory's films no better than assuming none. In–Zn and In–Ga–Zn oxides read 0.45 to 0.75, and no oxide of Hf or Zr could be checked. Other temperatures are nearly unchecked, and the cold values can be much lower still, as Si₃N₄'s was at 100 K.", "at_300_k_w_per_m_k": 0.874, "along_x_y_and_z_at_300_k_w_per_m_k": [0.835, 0.885, 0.902], "by_temperature_w_per_m_k": {"100 K": 0.437, "150 K": 0.61, "200 K": 0.732, "250 K": 0.816, "300 K": 0.874, "400 K": 0.945, "500 K": 0.983, "600 K": 1.01}}, "dielectric_response": {"method": "Perturbation theory in r²SCAN+rVV10 by our DFT code, on a shifted 2×2×2 mesh, with the ions' part from the harmonic modes at Γ. One soft mode can dominate that part in a cell.", "known_error": "These weren't themselves checked against measurements. In 356 oxide cells both constants were a median 2% above those of a method in VASP, whose static constant erred by about 25% against measured oxides. That one was 1.6 to 1.8 times too high for five of nine films with much La or Zr, and only 0.4 to 0.6 of the four highest measured constants, those of Nb₂O₅, SrTa₂O₆, LaLuO₃ and a bismuth borate.", "electronic_dielectric_constant": 5.94, "static_dielectric_constant": 28.8, "mean_born_charges_e": {"La": 4.3, "N": -3.37, "O": -2.76, "Zr": 4.87}}, "notes_on_the_results": {"remarks": ["1 of the 6 melts showed Bragg peaks at first, and ended amorphous only when cooled again, faster."]}, "run_times": ["r²SCAN+rVV10 relaxation, perturbation theory with a field and Allen–Feldman sums in our DFT code (98 atoms): 533 s on 16 vCPUs (AMD EPYC)."]}